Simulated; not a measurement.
{"formula": "SnGe3Te4", "space_group": "Pmn2_1", "property": "Pockels effect", "method": {"name": "r²SCAN perturbation theory for χ⁽²⁾, the Raman tensors and the Born charges, and r²SCAN+rVV10 finite displacements for the vibrations at Γ, in a clamped cell at 0 K and at low optical frequency", "program": "The DFT code, with our own scripts for combining those by Veithen, Gonze and Ghosez's formula", "known_error": "The error of these figures isn't known, since our tests against measurement counted no such run."}, "notes": ["Where a cation has a lone pair, as Pb, Bi and Sn can, r²SCAN can greatly overstate the polar distortion, as it did in PbTiO₃ and Sn₂P₂S₆.", "The values leave out spin–orbit coupling.", "The remaining notes are on the crystal's structure and ground state.", "Without spin–orbit coupling, a narrow gap in r²SCAN+rVV10 of a compound of Sb, Te, Hg or Tl can be too wide as well as too narrow."], "caution": "Some of these results are doubtful; see the notes after them.", "values": {"largest_r_pm_per_V": null, "largest_n3r_pm_per_V": null, "largest_n3r_over_the_permittivity_along_the_field_pm_per_V": null}, "structure": {"cell": {"a": 12.126, "b": 6.128, "c": 6.145}, "sites": [["Sn", "2a", 0, 0.2387, 0], ["Ge", "2a", 0, 0.7777, 0.4872], ["Ge", "4b", 0.2495, 0.2838, 0.4846], ["Te", "2a", 0, 0.2435, 0.5167], ["Te", "2a", 0, 0.7458, 0.033], ["Te", "4b", 0.2435, 0.7411, 0.5326]], "relaxed_in": "r²SCAN+rVV10", "starting_structure": "a calculated one from the Alexandria database"}, "ground_state": {"method": "r²SCAN+rVV10", "program": "dft", "energy_above_hull_meV_per_atom": 41, "magnetic_order": "none"}, "notes_on_the_results": {"notes": ["This run failed a check, so its figures are only in these notes, as calculated, and aren't given as values. In r²SCAN+rVV10 the least direct gap is only 0.57 eV, under our limit of 0.7 eV, below which a response of third order depends strongly on the gap, and may not be converged.", "No r is given. A vibration at Γ is imaginary, at 40i cm⁻¹, so in r²SCAN+rVV10 the crystal would distort, unless zero-point motion or heat holds it. The ions' response is given only at a minimum. That vibration's kinetic energy is 66% Ge and 33% Te. Moving the atoms along the vibration at 40i cm⁻¹ would lower the space group to Pc.", "The electrons' response keeps r²SCAN's own gap, which is about 0.6 eV on its k-mesh, though a mesh can miss the band edges. Their part of r doesn't rest on the vibrations, and in its own best directions reaches 3.98 pm/V. Their refractive index at low frequency is 7.370 for light polarised along a, 6.176 along b and 5.655 along c."]}, "run_times": {"this_property": ["r²SCAN DFPT Raman tensors and χ⁽²⁾ with their ground state (16 atoms, 32 k-points, 1,320-point k-mesh for the density and further k-points of its own for the field's response): 73 min on 32 vCPUs (AMD EPYC).", "r²SCAN+rVV10 finite-difference Γ-point phonons with their ground state, 2 runs (16 atoms): 7.5 min (100 k-points) and 24 min (392 k-points) on 16 vCPUs (AMD EPYC).", "r²SCAN DFPT permittivity and Born charges with their ground state (16 atoms, 100 k-points, 630-point k-mesh for the density and further k-points of its own for the field's response): 8.0 min on 32 vCPUs (AMD EPYC).", "Together these used 52 vCPU-hours."]}}